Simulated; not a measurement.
{"formula": "Cs3CoO3", "space_group": "Cmcm", "property": "band gap", "method": {"name": "HSE06, without phonons or spin–orbit coupling", "program": "dft", "known_error": "In our tests on 44 magnetic insulators of 3d metals, HSE06 missed the measured gap, mostly an edge of absorption, by 0.7 eV on average, and was usually too wide."}, "notes": ["Whether the gap is direct is judged in the zone of the magnetic cell, which is twice as large as the crystal's primitive cell and folds its bands.", "Excitations within a partly filled d shell can absorb light far below this gap.", "The remaining notes are on the crystal's structure and ground state.", "r²SCAN+U+rVV10 can choose the wrong magnetic order, or give one to a crystal that really has none."], "values": {"band_gap_eV": 3.53, "gap_type": "direct", "least_direct_gap_eV": 3.53, "sizes_of_the_largest_moments_within_atomic_spheres_μB": {"Co": 2.72, "O": 0.34}}, "structure": {"cell": {"a": 9.56, "b": 11.838, "c": 6.058}, "sites": [["Cs", "4c", 0, 0.1073, 0.25], ["Cs", "8g", 0.2002, 0.3871, 0.25], ["Co", "4c", 0, 0.7089, 0.25], ["O", "4c", 0, 0.8605, 0.25], ["O", "8g", 0.1653, 0.6424, 0.25]], "relaxed_in": "r²SCAN+U+rVV10 (U = 2.3 eV on Co)", "starting_structure": "a calculated one from the Alexandria database"}, "ground_state": {"method": "r²SCAN+U+rVV10", "program": "dft", "energy_above_hull_meV_per_atom": 0, "band_gap_eV": 2.29, "magnetic_order": "antiferromagnetic"}, "notes_on_the_results": {"notes": ["The remaining notes are on the crystal's structure and ground state.", "The crystal's relaxation began in space group P2_1/m with 14 atoms in the primitive cell, and ended within 0.03 Å of the higher symmetry of space group Cmcm."]}, "run_times": {"this_property": ["HSE06 single point with band energies (28 atoms, 12 k-points, bands at 6 k-points, spin-polarised): 78 s on 32 vCPUs (Intel Xeon)."]}}